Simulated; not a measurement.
{"formula": "HgZnS2", "space_group": "P-4m2", "property": "Pockels effect", "method": {"name": "r²SCAN perturbation theory for χ⁽²⁾, the Raman tensors, the Born charges and the vibrations at Γ, in a clamped cell at 0 K and at low optical frequency", "program": "The DFT code, with our own scripts for combining those by Veithen, Gonze and Ghosez's formula", "known_error": "In our tests on three crystals whose gaps in r²SCAN are under 1.5 eV, CdSe's r was 0.9 times the measured one, GaAs's 1.4 times, and CuCl's had the wrong sign."}, "notes": ["r is in Voigt's notation, with x, y and z along a, b and c. Symmetry gives the entries that aren't listed, and all change sign in the inverted crystal.", "Each largest value is over all polarisations of the light and directions of the field. The field's sense, which isn't given, is the one that makes r positive, and its parts' signs follow that.", "A field E changes the refractive index n by −n³rE/2.", "The tests that give the known error had no compound of Hg.", "The values leave out spin–orbit coupling."], "caution": "The crystal's structure or ground state is in some doubt; see the notes after the results.", "values": {"largest_r_pm_per_V": 11.4, "largest_n3r_pm_per_V": 216, "largest_n3r_over_the_permittivity_along_the_field_pm_per_V": 12.9, "of_the_largest_r": {"light_polarised": "at θ = 46° from z and φ = 0° from x", "field": "at θ = 78° from z and φ = 0° from x", "electrons_part_pm_per_V": 3.33, "ions_part_pm_per_V": 8.09, "clamped_permittivity_along_the_field": 17.1, "vibrations_that_give_most": [{"frequency_cm-1": 40, "part_pm_per_V": 6.54, "kinetic_energy": "47% on Zn, 34% on Hg and 19% on S"}, {"frequency_cm-1": 210, "part_pm_per_V": 0.95, "kinetic_energy": "80% on S and 16% on Zn"}]}, "of_the_largest_n3r_over_the_permittivity": {"light_polarised": "at θ = 48° from z and φ = 0° from x", "field": "at θ = 60° from z and φ = 0° from x", "refractive_index": 2.664, "r_pm_per_V": 10.9, "electrons_part_pm_per_V": 3.49, "ions_part_pm_per_V": 7.44, "clamped_permittivity_along_the_field": 16.0, "vibrations_that_give_most": [{"frequency_cm-1": 40, "part_pm_per_V": 5.79, "kinetic_energy": "47% on Zn, 34% on Hg and 19% on S"}, {"frequency_cm-1": 210, "part_pm_per_V": 0.84, "kinetic_energy": "80% on S and 16% on Zn"}]}, "r_pm_per_V": {"r51": 11.2, "r13": 4.65}, "electrons_parts_pm_per_V": {"r51": 3.06, "r13": 3.07}, "ions_parts_pm_per_V": {"r51": 8.11, "r13": 1.58}, "refractive_indices_for_light_polarised": {"across c": 2.661, "along c": 2.667}}, "structure": {"cell": {"a": 3.963, "c": 5.744}, "sites": [["Hg", "1a", 0, 0, 0], ["Zn", "1c", 0.5, 0.5, 0.5], ["S", "2g", 0, 0.5, 0.28]], "relaxed_in": "r²SCAN", "starting_structure": "a calculated one from the Open Quantum Materials Database"}, "ground_state": {"method": "r²SCAN", "program": "dft", "energy_above_hull_meV_per_atom": 34, "magnetic_order": "none"}, "notes_on_the_results": {"notes": ["The electrons' response keeps r²SCAN's own gap, which is about 0.9 eV on its k-mesh, though a mesh can miss the band edges. The cell is clamped, as above its acoustic resonances, so the part that a piezoelectric strain adds is left out.", "The product n³r is largest for about the same light and field as r.", "The remaining notes are on the crystal's structure and ground state.", "Learned potentials relaxed some other structures of this formula and put them higher, and DFT didn't calculate them, so one may still be lower.", "Without spin–orbit coupling, a narrow gap in r²SCAN of a compound of Sb, Te, Hg or Tl can be too wide as well as too narrow."]}, "run_times": {"this_property": ["r²SCAN DFPT Raman tensors and χ⁽²⁾ with their ground state (4 atoms, 144 k-points, 1,960-point k-mesh for the density and further k-points of its own for the field's response): 2.8 min on 16 vCPUs (AMD EPYC).", "r²SCAN DFPT Γ-point phonons, permittivity and Born charges with their ground state (4 atoms, 256 k-points, 864-point k-mesh for the density and further k-points of its own for the field's response): 69 s on 4 vCPUs (AMD EPYC).", "Together these used 49 vCPU-minutes."]}}